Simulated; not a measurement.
{"formula": "C20H14Br2O2", "space_group": "P-1", "property": "band gap", "method": {"name": "HSE06, without phonons or spin–orbit coupling, but for the values that name the coupling", "program": "dft", "known_error": ""}, "notes": ["HSE06's band edges were sought on its k-mesh, at points where the ground state's bands lie at or near their edges, and where its own levels pointed to a narrower gap. So a place that symmetry doesn't fix is usually taken from those bands, and is only rough.", "Coordinates of k are in the reciprocal axes of the conventional cell."], "values": {"band_gap_eV": 3.88, "gap_type": "indirect, but nearly direct", "valence_top_at": "near k = (0.24, 0.59, 0.28)", "conduction_bottom_at": "zone-boundary point k = (0.5, 0.5, 0)", "least_direct_gap_eV": 3.89, "least_direct_gap_at": "zone-boundary point k = (0.5, 0.5, 0)", "band_gap_with_spin_orbit_eV": 3.88}, "structure": {"cell": {"a": 6.925, "b": 10.999, "c": 10.963, "alpha": 75.78, "beta": 90.05, "gamma": 84.87}, "sites": [["C", "2i", -0.0009, 0.0402, 0.195], ["C", "2i", 0.0385, 0.1185, 0.0801], ["C", "2i", 0.0705, 0.4293, 0.6933], ["C", "2i", 0.0982, 0.4899, 0.7878], ["C", "2i", 0.1268, 0.8958, 0.3976], ["C", "2i", 0.1519, 0.9689, 0.271], ["C", "2i", 0.2183, 0.3075, 0.5463], ["C", "2i", 0.2292, 0.3636, 0.6518], ["C", "2i", 0.2269, 0.1295, 0.0379], ["C", "2i", 0.2795, 0.4875, 0.843], ["C", "2i", 0.2741, 0.8184, 0.4605], ["C", "2i", 0.2799, 0.7465, 0.5947], ["C", "2i", 0.341, 0.9766, 0.2262], ["C", "2i", 0.368, 0.2327, 0.5205], ["C", "2i", 0.379, 0.0578, 0.1123], ["C", "2i", 0.3817, 0.1732, 0.4124], ["C", "2i", 0.4116, 0.3586, 0.7097], ["C", "2i", 0.4372, 0.4211, 0.8033], ["C", "2i", 0.441, 0.788, 0.669], ["C", "2i", 0.4577, 0.799, 0.3918], ["H", "2i", -0.0111, 0.9083, 0.4422], ["H", "2i", 0.0719, 0.5677, 0.3493], ["H", "2i", 0.0881, 0.3293, 0.4868], ["H", "2i", 0.1482, 0.9672, 0.7726], ["H", "2i", 0.1397, 0.7577, 0.6383], ["H", "2i", 0.255, 0.1925, 0.9482], ["H", "2i", 0.2482, 0.1961, 0.3553], ["H", "2i", 0.2974, 0.5382, 0.9147], ["H", "2i", 0.3116, 0.646, 0.5989], ["H", "2i", 0.3833, 0.8675, 0.7049], ["H", "2i", 0.3972, 0.0706, 0.4496], ["H", "2i", 0.4188, 0.58, 0.1574], ["H", "2i", 0.4864, 0.7108, 0.7501], ["H", "2i", 0.4728, 0.9358, 0.9184], ["O", "2i", 0.4282, 0.7011, 0.3298], ["O", "2i", 0.4958, 0.9099, 0.2973], ["Br", "2i", 0.1139, 0.4137, 0.1614], ["Br", "2i", 0.1693, 0.7843, 0.0224]], "relaxed_in": "r²SCAN+rVV10", "starting_structure": "a measured one from the Crystallography Open Database"}, "ground_state": {"method": "r²SCAN+rVV10", "program": "dft", "energy_above_hull_meV_per_atom": 231, "band_gap_eV": 3.12, "magnetic_order": "none"}, "notes_on_the_results": {"notes": ["At their nearest, the two edges' k-points lie 0.28 Å⁻¹ apart.", "Spin–orbit coupling doesn't change the gap in r²SCAN on this structure, and so is taken not to change HSE06's.", "The remaining notes are on the crystal's structure and ground state.", "Its volume ends 5% smaller than in the measured structure from which it began. The calculation leaves out thermal and zero-point expansion."]}, "run_times": {"this_property": ["HSE06 single point with band energies (76 atoms, 8 k-points, bands at 6 k-points): 23 s on 32 vCPUs (AMD EPYC).", "r²SCAN single point, 2 runs (76 atoms): 17 s (18 k-points) and 54 s (54 k-points) on 16 vCPUs (Intel Xeon).", "r²SCAN single point with band energies, 3 runs (76 atoms, 18 k-points): from 25 s (bands at 61 k-points) to 71 s (bands at 84 k-points) on 16 vCPUs, summing to 2.2 min.", "r²SCAN+SOC single point with band energies (76 atoms, 18 k-points, with a search for the band edges over many further k-points): 51 s on 16 vCPUs (Intel Xeon).", "Together these used 81 vCPU-minutes.", "Of these, the runs added for a study of the band edges with spin–orbit coupling (methods run: r²SCAN, r²SCAN+SOC) used 68 vCPU-minutes.", "A calculation may also rest on runs that weren't added for it."]}}